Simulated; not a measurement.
{"material": "amorphous Si₅₀Mg₃₂B₁₈ oxynitride with 6% N", "family": "silicate glasses and oxynitrides", "design": {"base": "Si", "second": "B", "second_percent": 18, "third": "Mg", "third_percent": 32, "fourth": null, "fourth_percent": 0, "nitrogen": 6}, "nominal_atomic_percent": {"B": 7.08, "Mg": 12.58, "N": 3.64, "O": 57.05, "Si": 19.66}, "method": "One cell of this glass, which learned potentials quenched from the melt and DFT then relaxed. One cell's values scatter about the glass's. Springs kept the hot anions from pairing. So fast a quench leaves more disorder than a real glass has, and the composition may really crystallise or unmix. VASP then calculated the cells in r²SCAN+rVV10 at one k-point, without spin. A cell counts as relaxed if no force is over 0.15 eV/Å. A learned potential proposes how the ions follow a strain or a field, and directions in which it slides are pinned. That can leave one cell's modulus a fifth too high. The moduli are Voigt's averages, an upper bound. Neighbours are counted within 1.32 times the cation's usual distance to its three nearest anions, and their means are over the cations. The mean bond length averages each kind of bond's median. The formation energy is from the elements' crystals and molecules, whose runs had their own cutoff and k-meshes, with no correction. The electrons' responses are plain r²SCAN's. The spectrum is of independent electrons on a finer mesh, with the empty bands raised by HSE06's shift. Tauc's line is fitted where α is 30,000 to 200,000 per cm, and no gap is given where it ends well below the cells' lowest transitions. The index is at 633 nm, from ε∞ in a finite field, with that spectrum's dispersion.", "check_against_measurements": {"summary": "Against measurements on dense films and bulk glasses of oxides and oxynitrides, this method's mean error, and its root-mean-square error in a change, were: density 1% low and 5% (45 cases); Young's modulus 18% low and 21% (29 cases); index 1% high and 3% (34 cases); dielectric constant κ 3% low and 37% (76 cases); Tauc gap 13% low and 23% (31 cases, and 1 with no value). Over amorphous materials of all sorts, they were 1% high and 2% for 50 bond lengths, and 1% high and 13% for 53 coordination numbers. No formation energy or thermal conductivity was compared.", "properties": {"density": {"bar": "met", "least_change_taken_as_resolved": "12%"}, "Young's modulus": {"bar": "missed, with an error in a change of 21% (23% among films), against a bar of 11% and 64% for predicting no change", "least_change_taken_as_resolved": "26%"}, "refractive index": {"bar": "missed, with an error in a change of 4.1% among films, against a bar of 3.5% and 19% for predicting no change", "least_change_taken_as_resolved": "7%"}, "dielectric constant κ": {"bar": "missed, with an error in a change of 37% (45% among films), against a bar of 15% and 90% for predicting no change", "least_change_taken_as_resolved": "57%"}, "Tauc gap": {"bar": "missed, with an error in a change of 23%, against a bar of 9% and 39% for predicting no change", "least_change_taken_as_resolved": "26%"}, "mean bond length": {"bar": "missed, with an error in a change of 2.7% among films, against a bar of 2% and 22% for predicting no change", "least_change_taken_as_resolved": "4%"}, "mean coordination number": {"bar": "missed, with an error in a change of 13% (15% among films), against a bar of 10% and 69% for predicting no change", "least_change_taken_as_resolved": "17%"}}}, "atoms_in_the_cell": {"B": 7, "Mg": 12, "N": 3, "O": 56, "Si": 19}, "density_g_per_cm3": 2.528, "youngs_modulus_gpa": 71.526, "mean_coordination": 3.974, "mean_bond_length_angstrom": 1.74, "formation_energy_ev_per_atom": -2.777, "static_dielectric_constant": 6.044, "refractive_index": 1.566, "tauc_gap_ev": 6.269, "bulk_modulus_gpa": 56.119, "shear_modulus_gpa": 27.776, "electronic_dielectric_constant": 2.42, "hse06_gap_between_levels_at_gamma_ev": 5.386, "failures": [], "structure_from_the_learned_potential": {"cubic_cell_side_angstrom": 10.687, "positions_angstrom": {"B": [[2.656, 6.724, 8.592], [10.447, 1.828, 4.952], [3.237, 8.934, 6.855], [3.06, 3.512, 10.201], [2.216, 0.401, 2.847], [6.009, 2.961, 5.994], [5.386, 3.761, 1.005]], "Mg": [[7.603, 4.696, 10.44], [9.866, 2.479, 2.106], [5.366, 2.385, 9.077], [5.79, 7.094, 8.615], [0.692, 5.387, 7.44], [9.839, 10.392, 9.492], [1.181, 4.173, 1.157], [6.819, 3.099, 3.233], [6.557, 10.102, 0.193], [1.986, 4.436, 4.51], [10.084, 2.974, 9.015], [4.113, 5.405, 6.141]], "N": [[2.611, 4.764, 10.582], [5.033, 3.315, 2.201], [3.04, 2.391, 0.498]], "O": [[2.617, 1.421, 7.201], [8.305, 4.937, 6.274], [9.617, 2.69, 5.729], [3.496, 3.17, 8.88], [9.744, 7.128, 10.085], [1.077, 3.495, 7.979], [7.361, 8.48, 2.978], [0.513, 8.345, 5.424], [3.837, 6.514, 1.667], [7.568, 5.066, 1.662], [5.842, 2.898, 7.283], [8.463, 0.209, 0.066], [4.479, 8.654, 7.421], [8.216, 0.372, 5.871], [0.482, 9.262, 10.169], [3.644, 6.976, 9.597], [7.941, 2.102, 1.875], [4.229, 0.205, 8.883], [2.981, 3.779, 6.148], [9.659, 1.204, 8.182], [6.204, 9.046, 9.214], [0.053, 0.687, 5.674], [7.535, 6.234, 9.121], [6.0, 4.161, 5.23], [1.822, 10.243, 3.845], [2.146, 7.721, 3.358], [1.682, 0.72, 9.554], [6.978, 6.427, 4.545], [3.23, 1.314, 3.045], [1.323, 7.022, 8.835], [4.8, 8.027, 3.536], [9.718, 7.033, 7.384], [2.302, 3.745, 2.724], [0.135, 2.114, 3.723], [0.2, 4.971, 5.417], [3.515, 5.788, 4.32], [2.854, 6.157, 7.414], [9.219, 6.644, 3.183], [5.679, 4.097, 10.494], [9.747, 9.573, 7.33], [10.158, 4.505, 1.824], [1.518, 7.059, 0.659], [6.0, 0.059, 7.045], [8.643, 4.163, 3.846], [9.813, 4.909, 8.73], [0.356, 2.344, 0.418], [6.277, 1.366, 10.438], [6.057, 10.111, 4.466], [2.311, 9.578, 7.651], [3.042, 8.659, 5.576], [8.404, 2.938, 10.118], [5.834, 6.098, 6.913], [5.561, 9.896, 1.768], [1.614, 0.324, 1.602], [8.654, 8.23, 5.291], [6.29, 1.915, 5.091]], "Si": [[3.431, 2.706, 2.19], [2.665, 0.308, 8.355], [5.874, 9.173, 3.119], [7.789, 1.691, 0.277], [9.447, 4.244, 5.313], [5.301, 9.859, 8.177], [9.116, 6.34, 8.8], [6.643, 0.376, 5.595], [1.799, 8.784, 4.519], [2.512, 3.024, 7.486], [6.832, 5.473, 5.83], [1.673, 1.371, 0.36], [0.579, 7.714, 10.182], [9.871, 8.282, 6.341], [3.612, 6.976, 3.237], [8.077, 7.476, 3.981], [9.566, 0.452, 6.775], [8.899, 5.19, 2.514], [2.948, 6.319, 0.335]]}}, "structure_relaxed_by_dft": {"cubic_cell_side_angstrom": 10.65, "positions_angstrom": {"B": [[2.644, 6.709, 8.559], [10.429, 1.811, 4.937], [3.238, 8.873, 6.828], [3.048, 3.499, 10.148], [2.214, 0.406, 2.848], [5.996, 2.956, 5.972], [5.375, 3.791, 1.026]], "Mg": [[7.58, 4.696, 10.415], [9.833, 2.456, 2.087], [5.377, 2.434, 9.061], [5.762, 7.07, 8.6], [0.711, 5.358, 7.43], [9.782, 10.355, 9.47], [1.157, 4.184, 1.134], [6.783, 3.111, 3.257], [6.524, 10.064, 0.2], [1.982, 4.417, 4.491], [10.056, 2.959, 9.007], [4.093, 5.386, 6.119]], "N": [[2.579, 4.751, 10.501], [5.011, 3.336, 2.215], [3.045, 2.381, 0.489]], "O": [[2.626, 1.386, 7.148], [8.277, 4.925, 6.272], [9.594, 2.678, 5.714], [3.494, 3.149, 8.827], [9.705, 7.116, 10.059], [1.072, 3.453, 7.937], [7.334, 8.465, 2.931], [0.518, 8.303, 5.408], [3.844, 6.468, 1.649], [7.504, 5.063, 1.674], [5.848, 2.905, 7.264], [8.426, 0.207, 0.093], [4.482, 8.601, 7.399], [8.196, 0.375, 5.841], [0.479, 9.256, 10.162], [3.645, 6.966, 9.558], [7.897, 2.103, 1.891], [4.207, 0.172, 8.865], [2.983, 3.752, 6.111], [9.605, 1.208, 8.172], [6.209, 9.011, 9.189], [0.073, 0.678, 5.676], [7.503, 6.21, 9.091], [5.99, 4.152, 5.193], [1.829, 10.196, 3.837], [2.14, 7.668, 3.337], [1.673, 0.724, 9.502], [6.958, 6.422, 4.531], [3.217, 1.331, 3.052], [1.315, 7.027, 8.807], [4.789, 7.988, 3.52], [9.678, 7.006, 7.355], [2.273, 3.75, 2.696], [0.141, 2.091, 3.702], [0.209, 4.959, 5.411], [3.522, 5.742, 4.298], [2.825, 6.126, 7.382], [9.195, 6.632, 3.165], [5.651, 4.102, 10.462], [9.709, 9.54, 7.317], [10.092, 4.48, 1.795], [1.517, 7.027, 0.658], [5.983, 0.058, 7.024], [8.614, 4.157, 3.845], [9.797, 4.894, 8.718], [0.355, 2.336, 0.398], [6.238, 1.362, 10.406], [6.033, 10.065, 4.452], [2.301, 9.513, 7.615], [3.047, 8.592, 5.548], [8.365, 2.935, 10.097], [5.803, 6.072, 6.898], [5.494, 9.878, 1.757], [1.612, 0.331, 1.601], [8.621, 8.233, 5.262], [6.265, 1.907, 5.068]], "Si": [[3.419, 2.715, 2.184], [2.655, 0.282, 8.316], [5.842, 9.146, 3.098], [7.746, 1.689, 0.294], [9.418, 4.234, 5.31], [5.293, 9.817, 8.155], [9.086, 6.321, 8.772], [6.621, 0.37, 5.572], [1.8, 8.736, 4.499], [2.513, 2.986, 7.444], [6.809, 5.465, 5.813], [1.677, 1.363, 0.348], [0.575, 7.707, 10.16], [9.836, 8.255, 6.318], [3.611, 6.932, 3.218], [8.049, 7.473, 3.952], [9.532, 0.456, 6.764], [8.852, 5.176, 2.51], [2.946, 6.287, 0.321]]}}, "run_times": ["melt and quench on the learned potential PET-MAD-S 1.6 (with VASP's single points, to correct its pressure), 6 runs (97 to 104 atoms): 5,270 to 7,382 s each on 4 vCPUs (AMD EPYC).", "r²SCAN+rVV10 relaxation in VASP, 6 runs (97 to 104 atoms): 230 to 610 s each on 16 vCPUs (AMD EPYC).", "r²SCAN response to a field in VASP, 4 runs (97 to 99 atoms): 897 to 1,469 s each on 16 vCPUs (AMD EPYC).", "r²SCAN+rVV10 force constants in VASP, 4 runs (97 to 99 atoms): 308 to 600 s each on 16 vCPUs (AMD EPYC, Intel Xeon).", "r²SCAN+rVV10 elastic constants in VASP, 6 runs (97 to 104 atoms): 604 to 1,084 s each on 16 vCPUs (AMD EPYC, Intel Xeon).", "HSE06 levels in VASP, 4 runs (97 to 99 atoms): 82 to 151 s each on 16 vCPUs (AMD EPYC, Intel Xeon).", "r²SCAN optical spectrum in VASP, 4 runs (97 to 99 atoms): 437 to 577 s each on 16 vCPUs (AMD EPYC).", "r²SCAN response to a field in VASP (again, by damped steps, as the Born charges had missed their sum rule) (99 atoms): 2,113 s on 16 vCPUs (AMD EPYC)."]}